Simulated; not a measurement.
{"fragment": "CH3CHCHC", "formula": "C4H5", "face": "NiSi(111)", "about": "Part of a network of reactions for the thermal atomic layer deposition of NiSi on itself. The slab was cut from the crystal at rev-vdW-DF2's lattice (a = 5.156, b = 3.364, c = 5.600 Å), and is 8.2 Å thick, with its lowest 57% of atoms held and Ni and Si outermost. In rev-vdW-DF2 it had the lowest surface energy, by only 1 to 3%, of 39 endings of 9 low-index faces that aren't polar, each in its smallest cell, at chemical potentials midway between those of the film's equilibria with its two neighbouring solids. In rev-vdW-DF2's tests of this slab with Cl, CO and an adatom, a finer k-mesh than the energies' moved an energy of adsorption by up to 0.01 eV (0.8%), a wider cell (where the site was the same) by 0.009 eV (0.7%), and more held layers by 0.03 eV (2.3%), where the percentages are of those energies' mean size.", "method": "Plane-wave PAW DFT. rev-vdW-DF2 made the structures and vibrations, from starts that learned potentials proposed, and r²SCAN+rVV10, optB88-vdW and RPBE are single points on those structures. optB88-vdW is close kin to rev-vdW-DF2, so their agreement shows little, and RPBE has no dispersion, so it binds large fragments too weakly. A star marks what is adsorbed. Each fragment is alone in its cell on a clean face, where a film that grows is crowded and rough. Energies are electronic, with no zero-point energy unless they say so. The slab is Ni42Si48, with its lowest 51 atoms held, in a cell of 1.16 nm² by 25 Å, with a dipole correction. Its k-mesh is 2×2 shifted for structures and 3×3 shifted for energies, which are extrapolated from a Gaussian smearing of 0.2 eV. Each energy had a search for lower electronic states. rev-vdW-DF2's also tested for a magnet, and the other methods have spin only where it found one. Free molecules and solids were relaxed in rev-vdW-DF2 too, in cells and meshes of their own, and each method has one cutoff for them and the slab. Atoms count as bonded within 1.22 times the sum of their covalent radii plus 0.1 Å, and hollows of different stacking aren't told apart. Wavenumbers are with the slab held still, so by the reduced mass the stretch of a bond to one of its atoms is too low, by up to about half where that atom is much the lighter.", "search": "The learned potential PET-MAD relaxed 112 starts, which were made by docking it at random sites. It then tried 64 changes to the lowest. Another learned potential relaxed 144 more starts. DFT relaxed 5 of the proposed structures.", "known_errors": ["Against 9 binding energies of H, O and small molecules on Ru, Rh and Ir, derived from measurements, the mean absolute error was 0.33 eV (29% of the mean size) in rev-vdW-DF2, 0.49 (43%) in r²SCAN+rVV10, 0.33 (29%) in optB88-vdW and 0.29 (25%) in RPBE. In rev-vdW-DF2, all of them were too strong. RPBE's error is mostly that of NH₃ and two alkanes, which it binds too weakly or not at all. In rev-vdW-DF2, 7 differences between them of over 0.2 eV (0.61 on average) were 25% off, and 100% had the right sign. So rev-vdW-DF2 missed our pass mark (0.2 eV and 25%, with differences under 50% off and 85% right in sign). Trends between faces are barely tested. No measured case had a halogen, a precursor or a large ligand, or was on Mo or a compound.", "A random 75 early fragments were searched again, about three times as hard and from another seed. In rev-vdW-DF2 that found a state over 0.1 eV lower (3% of a mean formation energy) in 6 of them, by at most 0.8 eV. The larger ones among them had had about 50 to 65 starts on PET-MAD, where later ones have 112."], "first_starts_that_became_something_else_on_PET-MAD": {"CH3CHCCH*": 2, "cyclo[CCH(CH3)CH]*": 1}, "formation_energy_eV": {"reaction": "4 CH4(g) → CH3CHCHC* + 5.5 H2(g)", "rev-vdW-DF2": 3.59, "r²SCAN+rVV10": 3.9, "optB88-vdW": 3.61, "RPBE": 4.88, "range": "1.29 eV, 32% of their mean size (0.31 eV without RPBE)", "signs": "agree"}, "in_rev-vdW-DF2": {"bonded": "C to 1 Ni and 2 Si; C to 1 Si (×2)", "bonds_to_the_slab_Å": {"C1–Si(s)": [1.89, 2.19], "C1–Ni(s)": [1.92], "C2–Si(s)": [2.28], "C4–Si(s)": [1.98]}, "own_bonds_Å": {"C1–C2": 1.4, "C2–H3": 1.1, "C2–C4": 1.49, "C4–H5": 1.11, "C4–C6": 1.53, "C6–H7": 1.1, "C6–H8": 1.1, "C6–H9": 1.1}, "bader_charge_e": -1.67, "bader_charges_e": {"C1": -1.07, "C2": -0.17, "H3": 0.05, "C4": -0.53, "H5": 0.03, "C6": 0.03, "H7": 0.0, "H8": -0.0, "H9": -0.0}, "work_function_eV": {"clean": 4.92, "with_it": 4.46}, "d_band_centre_of_the_bonded_atoms_when_clean_eV": -2.02, "largest_move_of_a_slab_atom_Å": 0.37, "poses_and_their_eV_above_it_on_the_structures_mesh": [["C to 1 Ni and 2 Si; C to 1 Si (×2)", 0.0], ["C to 1 Ni and 2 Si; C to 1 Si", 0.01], ["C to 2 Si; C to 1 Si", 0.06], ["C to 2 Ni and 1 Si; C to 1 Ni; C to 1 Si", 0.19]], "structure_Å": "C1 0.00 0.00 0.64; C2 0.71 -0.83 1.51; H3 0.14 -1.55 2.12; C4 2.18 -0.78 1.77; H5 2.48 0.27 1.94; C6 2.65 -1.67 2.91; H7 3.74 -1.63 3.02; H8 2.20 -1.36 3.87; H9 2.37 -2.72 2.73; Si(s) 0.50 1.50 -0.41; Si(s) -0.12 -1.98 -0.28; Ni(s) -1.71 -0.20 -0.19; Si(s) 3.05 -1.13 0.03"}, "run_times": ["a search for a fragment's poses with the learned potential PET-MAD (99 atoms): 670 s on 16 vCPUs (AMD EPYC).", "relaxations with a learned potential, and not DFT (99 atoms): 11 s on one shared H100.", "rev-vdW-DF2 relaxation of a slab, 6 runs (90 to 99 atoms): 40 to 204 s each on 16 vCPUs (AMD EPYC).", "rev-vdW-DF2 single point on a slab, with a search for lower electronic states, 4 runs (90 to 99 atoms): 27 to 509 s each on 16 vCPUs (AMD EPYC).", "r²SCAN+rVV10 single point on a slab, with a search for lower electronic states, 2 runs (90 to 99 atoms): 126 to 229 s each on 16 vCPUs (AMD EPYC).", "optB88-vdW single point on a slab, with a search for lower electronic states, 2 runs (90 to 99 atoms): 44 to 49 s each on 16 vCPUs (AMD EPYC).", "RPBE single point on a slab, with a search for lower electronic states, 2 runs (90 to 99 atoms): 29 to 78 s each on 16 vCPUs (AMD EPYC).", "rev-vdW-DF2 force constants of an adsorbate by finite differences in the DFT code, 2 runs (99 atoms): 579 to 898 s each on 16 vCPUs (AMD EPYC)."]}